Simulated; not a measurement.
{"formula": "FeO", "space_group": "C2/m", "property": "the gap and the moments in a hybrid functional", "method": {"name": "a hybrid functional, starting from the crystal as relaxed in r²SCAN+U (U = 2.5 eV on Fe)", "program": "dft", "settings": {"hybrid": "r2SCAN0"}, "run_in": "r²SCAN0", "as_run": ["The DFT code calculated the crystal as relaxed in r²SCAN+U, with no atom moved and in its magnetic order, in r²SCAN0, which has 25% exact exchange at every range, with the rest of exchange and correlation from r²SCAN."], "in_general": "Bands and any moments are made self-consistent in the hybrid from the ground state's magnetic order, with atoms held and without spin–orbit coupling. The less a crystal screens, the more exact exchange it needs. In our tests against 125 nonmagnetic solids' measured gaps, HSE06 was mostly nearer where PBE0 gave under 5 eV, which averaged 0.5 too wide. PBE0 was nearer above. Beyond 6.5 eV both fell short. The DFT code gives the levels and the moments, and our own scripts find the band edges among them.", "caveats": ["Real wüstite lacks some of its Fe. This is ideal FeO, starting from the slightly rhombohedral cell that was measured at 10 K."]}, "notes": ["The DFT code calculated the crystal as relaxed in r²SCAN+U, with no atom moved and in its magnetic order, in r²SCAN0, which has 25% exact exchange at every range, with the rest of exchange and correlation from r²SCAN."], "structure": {"cell": {"a": 5.113, "b": 3.202, "c": 3.185, "beta": 127.23}, "sites": [["Fe", "2a", 0, 0, 0], ["O", "2d", 0, 0.5, 0.5]], "relaxed_in": "r²SCAN+U (U = 2.5 eV on Fe)", "starting_structure": "a measured one from the Crystallography Open Database"}, "values": {"band_gap_by_r²SCAN0_in_eV": 3.35}, "notes_on_the_results": {"notes": ["Band gap (r²SCAN0): 3.35 eV, indirect. The least direct gap is 3.76 eV. That is in the zone of the magnetic cell, which is twice as large as the crystal's primitive cell and folds its bands. r²SCAN+U's own gap is 1.77 eV, and its least direct gap is 2.14 eV.", "Moments in r²SCAN0: Fe 3.43 (3.37 before) μB, with a net moment of 0.00 μB per formula unit."]}, "run_times": {"this_calculation": ["r²SCAN0 single point with band energies (4 atoms, 196 k-points, bands at 3 k-points, spin-polarised): 3.8 min on 16 vCPUs (AMD EPYC)."]}}